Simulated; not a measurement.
{"formula": "NiTiO3", "space_group": "R-3", "property": "the band gap in LAK, TASK, mTASK or HLE17, semilocal stand-ins for a hybrid", "method": {"name": "a meta-GGA made for gaps, starting from the crystal as relaxed in r²SCAN+U (U = 2.4 eV on Ni and 1.4 eV on Ti)", "program": "VASP 6.6.1", "settings": {"functional": "TASK"}, "run_in": "TASK", "in_general": "Each meta-GGA is self-consistent on the ground state's structure and magnetic order, without spin–orbit coupling. In our tests against measured gaps, mean errors for s–p semiconductors and wide-gap insulators were: TASK +0.1 and −0.5 eV, mTASK +0.4 and +0.5, LAK −0.2 and −2.4, HLE17 −0.3 and −1.7, and r²SCAN −0.6 and −2.5. All were low for oxides with empty d shells, and TASK averaged −0.7 in oxides and fluorides. VASP gives the levels, and our own scripts find the band edges. Any check in GPAW calls Libxc through a wrapper of our own for LAK and HLE17, and makes some of its PAW files afresh."}, "structure": {"cell": {"a": 5.042, "c": 13.797}, "sites": [["Ni", "6c", 0, 0, 0.1496], ["Ti", "6c", 0, 0, 0.356], ["O", "18f", 0.0157, 0.7015, 0.2533]], "relaxed_in": "r²SCAN+U (U = 2.4 eV on Ni and 1.4 eV on Ti)", "starting_structure": "a measured one from the Crystallography Open Database"}, "values": {"band_gap_in_TASK_in_eV": 2.16, "excess_of_the_least_direct_gap_over_the_band_gap_in_TASK_in_eV": 0.1}, "notes_on_the_results": {"notes": ["Band gap in TASK, by VASP, on the structure and in the magnetic order that r²SCAN+U gave: 2.16 eV, indirect. The least direct gap is 2.26 eV. That is in the zone of the magnetic cell, which is twice as large as the crystal's primitive cell and folds its bands.", "Band gap in r²SCAN+U itself, by our DFT code in the ground state: 3.27 eV, direct.", "Moments within atomic spheres in TASK: Ni 1.68 μB (r²SCAN+U has 1.69)."]}, "run_times": {"this_calculation": ["VASP, TASK ground state and band-edge search, including its r²SCAN start (20 atoms, 49 k-points, spin-polarised): 34 min on 16 vCPUs (AMD EPYC)."]}}